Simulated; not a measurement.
{"formula": "Rb4Mg3H10", "space_group": "Cmce", "property": "doping limits", "method": {"name": "r²SCAN supercells of the charged native defects, at one k-point, corrected for their size, and set against HSE06's band edges", "program": "VASP 6.6.1, with our DFT code for the band edges and the permittivity, and pydefect 0.10.1 for the correction", "known_error": "Where two crystals' limits differed by 0.75 eV or more, the one with the lower value had reached the higher measured carrier density in 26 of 26 p-type pairs, mostly against three oxides, and 36 of 47 n-type ones, and in wide gaps the limits can be too hopeful by 0.7 eV or more."}, "notes": ["The limits are from vacancies of Rb, Mg and H; interstitial Rb, Mg and H; the antisites Rb on H, Mg on H, Mg on Rb and H on Mg. Of the sites of H, only three were calculated. Net charges are in brackets, with any spin. With its electrons paired, each is taken at its usual charges, or, if it has none, at growing charges of both signs, up to one that is too great for it, and beyond 4 only as far as its ions' full charges lead. Unpaired electrons are tried where one of those states has a level for them. A listed state needn't be the defect's stable one anywhere in the gap, and at a high charge may include carriers that the host traps beside it. The supercell has 102 atoms, and its images lie 11.4 Å apart. There, at one mean-value k-point, away from Γ, VASP relaxed 71 defect structures with PBEsol, and then, with r²SCAN, each defect's best at each charge that it held. A relaxation stops, often at its first step in the second functional, once it is predicted to gain under 4 meV more in the first or 8 meV in the second, and that gain is counted. One that runs out of steps may have up to 50 meV left. The size correction (after Kumagai and Oba) uses a static permittivity of 6.8 to 10.8 by axis.", "A limit is the Fermi level at which the first of these native defects costs nothing, and says nothing of whether a dopant dissolves or is shallow.", "The remaining notes are on the crystal's structure and ground state.", "The gap in r²SCAN is typically 20 to 30% too narrow, by our tests."], "structure": {"cell": {"a": 6.004, "b": 14.091, "c": 13.393}, "sites": [["Rb", "8f", 0, 0.04, 0.3611], ["Rb", "8f", 0, 0.243, 0.1042], ["Mg", "4a", 0, 0, 0], ["Mg", "8f", 0, 0.1239, 0.844], ["H", "8e", 0.25, 0.3856, 0.25], ["H", "8f", 0, 0.0252, 0.1447], ["H", "8f", 0, 0.2426, 0.3554], ["H", "16g", 0.2135, 0.0988, 0.9616]], "relaxed_in": "r²SCAN", "starting_structure": "a calculated one from the Materials Project"}, "values": {"host_band_gap_eV": 4.46, "p_type_limit_above_valence_band_eV": 2.02, "n_type_limit_below_conduction_band_eV": 0.39, "growth_for_these_limits": "the one that needs the least gas"}, "ground_state": {"method": "r²SCAN", "program": "our DFT code", "energy_above_hull_meV_per_atom": 0, "magnetic_order": "none"}, "notes_on_the_results": {"notes": ["Aligned by the mean electrostatic potential, HSE06's valence-band top lies 0.39 eV below r²SCAN's, and its conduction-band bottom 0.12 eV above r²SCAN's, whose gap is 3.95 eV with the supercell's settings. The chemical potentials are bounded by the crystal's competing phases, calculated in our DFT code with r²SCAN at 0 K, and by H₂ at 1000 K and 1 bar, with free energies from CODATA and the NIST-JANAF tables. Any lower form of its own formula is ignored.", "p-type limit: 2.02 eV, counted from the valence-band top into the gap. With the Fermi level there, the H vacancy (+) costs nothing. This is with chemical potentials, counted from the elements at 0 K, of −0.05 eV for Rb, 0.00 eV for Mg and −0.55 eV for H, in equilibrium with elemental Mg and solid Rb₂MgH₄ (structure by analogy). By these energies the crystal can't form from H₂ at 1000 K and 1 bar (−0.71 eV for H), so the growth that needs the least of that gas is taken, whether or not it is the best. For p-type doping it is usually the worst. The limit depends on how stable solid Rb₂MgH₄ really is, for which only a predicted structure was used.", "In that growth, with the Fermi level at the valence-band top, the formation energies, in the order in which the donors would pin it, are −2.02 eV for the H vacancy (+), −2.99 eV for interstitial Mg (2+), −4.32 eV for Mg on H (3+), −2.76 eV for Rb on H (2+), −1.29 eV for interstitial Rb (+), −2.28 eV for Mg on H (2+, spin 1/2), −0.85 eV for interstitial H (+), −0.72 eV for Mg on Rb (+), −0.52 eV for Rb on H (+, spin 1/2), −0.32 eV for Mg on H (+) and 0.60 eV for interstitial Mg (+, spin 1/2). Around the H vacancy (+), its nearest Mg (at first 1.89 Å away) moves about 0.35 Å outwards.", "n-type limit: 0.39 eV, counted from the conduction-band bottom into the gap. With the Fermi level there, the Mg vacancy (2−) costs nothing. This is in the same growth. The limit depends on how stable solid Rb₂MgH₄ really is, for which only a predicted structure was used.", "In that growth, with the Fermi level at the conduction-band bottom, the formation energies, in the order in which the acceptors would pin it, are −0.77 eV for the Mg vacancy (2−), −0.29 eV for the Rb vacancy (−), 0.04 eV for interstitial H (−), 0.07 eV for the H vacancy (−), 0.74 eV for H on Mg (−), 3.74 eV for Mg on H (3−), 2.64 eV for Mg on H (2−, spin 1/2), 3.46 eV for Rb on H (2−), 2.30 eV for the Mg vacancy (−, spin 1/2), 2.53 eV for Mg on H (−) and 2.72 eV for Rb on H (−, spin 1/2). Where a defect costs more at a greater charge, by these energies it never takes that charge with the Fermi level in the gap. Around the Mg vacancy (2−), its 6 nearest H (at first 1.96 Å away) move about 0.25 Å outwards.", "HSE06 often falls short in a gap this wide. DD-RSH-CAM, a hybrid whose exact exchange follows the crystal's screening in r²SCAN, puts the band edges 6.1 eV apart, by our DFT code and without spin–orbit coupling. With its edges in place of HSE06's, the same defects would give a p-type limit of 3.01 eV and an n-type limit of 0.99 eV. In our tests on four oxides and nitrides, published n-type limits lay within about 0.2 eV of DD-RSH-CAM's, and three p-type ones between the two hybrids'.", "Rb on H (4+) and Rb on H (3+) are left out, since each doesn't hold that charge here, and takes electrons from the valence band or from distant atoms. Rb on H (4−) and Rb on H (3−) are left out, since each doesn't hold that charge here, and gives electrons to the conduction band or to distant atoms. Whether a defect holds a charge was tested only in PBEsol or r²SCAN, so a state that is left out might be held with the Fermi level between r²SCAN's band edge and HSE06's. A hole or an electron in a wide orbital that is made of a band's own states is taken to move with that band's edge from r²SCAN to HSE06. The formation energies above include that change, which is 0.25 eV for Rb on H (2−), 0.12 eV for Rb on H (−, spin 1/2) and 0.25 eV for Mg on H (3−)."]}, "run_times": {"this_property": ["Our DFT code, r²SCAN single point (34 atoms, 16 k-points): 17 s on 4 vCPUs (Intel Xeon).", "Our DFT code, HSE06 single point with band energies (34 atoms, 12 k-points, bands at 4 k-points): 3.0 min on 16 vCPUs (Intel Xeon).", "Our DFT code, r²SCAN single point with band energies (34 atoms, 40 k-points, bands at 4 k-points): 16 s on 16 vCPUs (Intel Xeon).", "Our DFT code, r²SCAN DFPT Γ-point phonons, permittivity and Born charges with their ground state (34 atoms, 16 k-points, further k-points of its own for the field's response): 1.7 min on 16 vCPUs (Intel Xeon).", "pydefect, finite-size charge corrections, 93 runs: 2 to 4 s each on 4 vCPUs, summing to 3.8 min.", "Our DFT code, r²SCAN DFPT permittivity and Born charges with their ground state (34 atoms, 16 k-points, further k-points of its own for the field's response): 23 s on 16 vCPUs (AMD EPYC).", "Our DFT code, RPA@r²SCAN dielectric matrix at one q-point with its ground state (34 atoms, 3 k-points, 2,363 empty bands, 100 eV screening cutoff): 3.0 min on 16 vCPUs (Intel Xeon).", "Our DFT code, DD-RSH-CAM single point (34 atoms, 12 k-points): 92 s on 16 vCPUs (Intel Xeon).", "Our DFT code, DD-RSH-CAM's screened stand-in single point with band energies (34 atoms, 12 k-points, bands at 4 k-points): 3.7 min on 16 vCPUs (Intel Xeon).", "Its runs, timed or not, include those on the perfect crystal, and any on an element, but not those behind its hull of competing phases."]}}